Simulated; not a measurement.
{"formula": "Rb3La3NpO8", "space_group": "R-3m", "property": "band gap", "method": {"name": "HSE06, without phonons or spin–orbit coupling", "program": "dft", "known_error": "We have no test on such magnets, and in our tests on four magnetic dioxides of actinides HSE06 missed the measured gap by 0.3 eV on average."}, "notes": ["Spin–orbit coupling, which is left out, splits a partly filled f shell, and may change this gap markedly.", "The remaining notes are on the crystal's structure and ground state.", "A partly filled 5f shell has several states in r²SCAN, and a calculation can end in one that is up to 0.1 eV per atom above the lowest, with another gap and another ranking of the magnetic orders.", "The ground state's moments on neptunium are the spins alone, without the orbital moments that spin–orbit coupling brings. The real moments on neptunium, and their order, may be quite different, or they may vanish.", "r²SCAN puts the filled 5f levels of neptunium too high and the empty ones too low, so the real gap may be much wider than r²SCAN's, as it was by 1.5 to 2 eV in our tests of three dioxides.", "r²SCAN can choose the wrong magnetic order, or give one to a crystal that really has none."], "caution": "The crystal's structure or ground state is in some doubt; see the notes after the results.", "values": {"band_gap_eV": 3.13, "gap_type": "direct", "valence_top_at": "Γ", "conduction_bottom_at": "Γ", "least_direct_gap_eV": 3.13, "band_gap_with_spin_orbit_eV": null}, "structure": {"cell": {"a": 7.374, "c": 19.748}, "sites": [["Rb", "9d", 0.5, 0, 0.5], ["La", "9e", 0.5, 0, 0], ["Np", "3a", 0, 0, 0], ["O", "6c", 0, 0, 0.2742], ["O", "18h", 0.1546, 0.8454, 0.0563]], "relaxed_in": "r²SCAN", "starting_structure": "a calculated one from the Alexandria database"}, "ground_state": {"method": "r²SCAN", "program": "dft", "energy_above_hull_meV_per_atom": 28, "band_gap_eV": 1.32, "band_gap_with_spin_orbit_eV": 1.14, "magnetic_order": "ferromagnetic", "kind_of_order_is_decided_in_this_method": false}, "notes_on_the_results": {"notes": ["Both edges belong to the majority spin.", "HSE06 with spin–orbit coupling isn't set up here for magnets. The change that the coupling makes in r²SCAN would leave a gap of 2.95 eV, but what it does to this partly filled shell there needn't hold in HSE06.", "The remaining notes are on the crystal's structure and ground state.", "The magnetic order is undecided, since the lowest states are too close to rank with confidence. The spins lie 7.4 Å or more apart and hardly couple, so they would be paramagnetic at all but the lowest temperatures.", "The gap depends on the order: in r²SCAN and on the same k-points, another state, with opposed spins and no net moment, has a gap that is 0.06 eV wider."]}, "run_times": {"this_property": ["HSE06 single point with band energies, 2 runs (15 atoms, 3×3×3 k-mesh, bands at 3 k-points, spin-polarised): 2.0 to 3.0 min each on 16 vCPUs.", "PBEsol+U single point, 2 runs (15 atoms, 2×2×2 k-mesh, spin-polarised): 11 to 14 s each on 4 vCPUs (Intel Xeon).", "PBEsol+U search for the lowest filling of the orbitals (15 atoms, 2×2×2 k-mesh, spin-polarised, light settings): 16 s on 4 vCPUs (Intel Xeon).", "Together these used 83 vCPU-minutes."]}}